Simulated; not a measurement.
{"formula": "RaSrLaBiO6", "space_group": "P-1", "property": "electric field gradients and quadrupole couplings", "method": {"name": "r²SCAN", "program": "dft", "known_error": "In our tests on 74 crystals, 83 quadrupole couplings of various elements lay typically 10% from the measured ones, and within 25% four times in five, though small ones can be far off."}, "notes": ["The gradients are for atoms at rest. Vzz is the tensor's principal value of largest size. A coupling is the size of eQVzz/h, for the isotope's tabulated quadrupole moment Q (Stone, IAEA, INDC(NDS)-0833, 2021, and for Bi arXiv:2503.19488). A site's number counts its element's sites in the structure's order. The gradients are calculated with harder PAW data than usual, which can change the gradients at elements other than Bi by about a tenth.", "Spin–orbit coupling is left out, which can move the gradients at and beside Bi. In our tests it moved some heavy elements' by next to nothing, and Bi's in Bi₂Se₃ by over half.", "The remaining notes are on the crystal's structure and ground state.", "Nearly all the compounds of Ra from which the hull is built are copies of like elements' compounds, so a missing competing phase is likelier than usual.", "The gap in r²SCAN is typically 20 to 30% too narrow, by our tests."], "caution": "Some of these results are doubtful; see the notes after them.", "structure": {"cell": {"a": 6.182, "b": 6.211, "c": 8.768, "alpha": 89.62, "beta": 89.52, "gamma": 89.86}, "sites": [["Ra", "2i", 0.0054, 0.5219, 0.2503], ["Sr", "2i", 0.4932, 0.0326, 0.2475], ["La", "1a", 0, 0, 0], ["La", "1h", 0.5, 0.5, 0.5], ["Bi", "1b", 0, 0, 0.5], ["Bi", "1e", 0.5, 0.5, 0], ["O", "2i", 0.0917, -0.0076, 0.7338], ["O", "2i", 0.2051, 0.266, 0.4671], ["O", "2i", 0.2285, 0.2987, 0.0244], ["O", "2i", 0.2697, 0.8013, 0.4453], ["O", "2i", 0.3115, 0.7791, 0.0498], ["O", "2i", 0.4421, 0.552, 0.7654]], "relaxed_in": "r²SCAN", "starting_structure": "a guess, made by putting other elements into another crystal's structure, with its cell estimated from like compounds, by learned potentials and a fit to DFT's volumes"}, "values": {"sites": {"Ra": {"Vzz_1e21_V_per_m2": -10.3, "asymmetry": 0.93}, "Sr": {"Vzz_1e21_V_per_m2": -7.34, "asymmetry": 0.22, "isotope": "87Sr", "quadrupole_coupling_size_MHz": 54.1, "highest_NQR_line_MHz": 8.99}, "La1": {"Vzz_1e21_V_per_m2": -5.2, "asymmetry": 0.55, "isotope": "139La", "quadrupole_coupling_size_MHz": 25.9, "highest_NQR_line_MHz": 5.37}, "La2": {"Vzz_1e21_V_per_m2": -5.82, "asymmetry": 0.83, "isotope": "139La", "quadrupole_coupling_size_MHz": 29.0, "highest_NQR_line_MHz": 5.76}, "Bi1": {"Vzz_1e21_V_per_m2": -5.07, "asymmetry": 0.39, "Vzz_axis": "at 20° to its shortest bond (to O)", "isotope": "209Bi", "quadrupole_coupling_size_MHz": 51.7, "highest_NQR_line_MHz": 8.51}, "Bi2": {"Vzz_1e21_V_per_m2": -5.48, "asymmetry": 0.31, "Vzz_axis": "at 35° to its shortest bond (to O)", "isotope": "209Bi", "quadrupole_coupling_size_MHz": 56.0, "highest_NQR_line_MHz": 9.25}, "O1": {"Vzz_1e21_V_per_m2": 8.12, "asymmetry": 0.1, "isotope": "17O", "quadrupole_coupling_size_MHz": 5.03, "highest_NQR_line_MHz": 1.51}, "O2": {"Vzz_1e21_V_per_m2": 8.12, "asymmetry": 0.25, "isotope": "17O", "quadrupole_coupling_size_MHz": 5.03, "highest_NQR_line_MHz": 1.49}, "O3": {"Vzz_1e21_V_per_m2": 8.07, "asymmetry": 0.24, "isotope": "17O", "quadrupole_coupling_size_MHz": 5.0, "highest_NQR_line_MHz": 1.48}, "O4": {"Vzz_1e21_V_per_m2": 8.31, "asymmetry": 0.05, "isotope": "17O", "quadrupole_coupling_size_MHz": 5.14, "highest_NQR_line_MHz": 1.54}, "O5": {"Vzz_1e21_V_per_m2": 8.23, "asymmetry": 0.12, "isotope": "17O", "quadrupole_coupling_size_MHz": 5.1, "highest_NQR_line_MHz": 1.52}, "O6": {"Vzz_1e21_V_per_m2": 8.38, "asymmetry": 0.14, "isotope": "17O", "quadrupole_coupling_size_MHz": 5.19, "highest_NQR_line_MHz": 1.55}}}, "ground_state": {"method": "r²SCAN", "program": "dft", "energy_above_hull_meV_per_atom": 25, "magnetic_order": "none"}, "notes_on_the_results": {"notes": ["By Löwdin's projections, Bi1's p orbital along the axis of Vzz holds 0.57 electrons, and the two across it 0.57 each on average; Bi2's p orbital along the axis of Vzz holds 0.57 electrons, and the two across it 0.57 each on average. These counts move charge from anions to cations, so they compare only between sites with like neighbours, and to about 0.03 electron. In our tests an imbalance of under 0.2 electron followed the gradient poorly.", "Where the asymmetry is near 1, Vzz's sign and axis say little."]}, "run_times": {"this_property": ["r²SCAN single point with electric field gradients (20 atoms, 108 k-points, 800 eV cutoff): 52 s on 16 vCPUs (Intel Xeon).", "r²SCAN single point (20 atoms, 108 k-points): 59 s on 16 vCPUs (Intel Xeon).", "Together these used 30 vCPU-minutes."]}}